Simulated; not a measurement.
{"formula": "Sn2SeS3", "space_group": "Cm", "property": "dielectric response", "method": {"name": "r²SCAN perturbation theory for the field, and r²SCAN+rVV10 finite displacements for the vibrations, at 0 K", "program": "dft", "known_error": "In our tests against measurements, in r²SCAN, electronic permittivities of main-group and closed-shell compounds were typically 4% too high (65 crystals), and static ones under 20 were 4% off (85, mostly measured at room temperature)."}, "notes": ["In our tests on crystals that have gaps under 1.5 eV and no Pb or Bi, the electronic permittivity was up to 40% off.", "The indices and the reflectance, at normal incidence, hold well below the gap and above the vibrations, and the polarisability is by Clausius and Mossotti's relation. A single permittivity is a mean over directions, and the single index and the reflectance follow from the mean electronic permittivity. The principal indices are listed lowest first, and the birefringence is their spread.", "Tensors have x along a and y in the plane of a and b, and a Born tensor is that of the atom at its site's listed position, with a row for each direction of the field. An element's sites are numbered in the structure's order.", "The listed frequencies are harmonic, at Γ and transverse, with each degenerate set given once. Stability away from Γ wasn't calculated.", "The static permittivity is for a cell that keeps its shape, so it leaves out any part from a piezoelectric strain.", "The values leave out spin–orbit coupling.", "The remaining notes are on the crystal's structure and ground state.", "The gap in r²SCAN+rVV10 is typically 20 to 30% too narrow, by our tests."], "caution": "The crystal's structure or ground state is in some doubt; see the notes after the results.", "structure": {"cell": {"a": 13.688, "b": 3.704, "c": 6.407, "beta": 117.83}, "sites": [["Sn", "2a", 0, 0, 0], ["Sn", "2a", 0.5004, 0, 0.4974], ["Se", "2a", 0.1332, 0, 0.7982], ["S", "2a", 0.3799, 0, 0.711], ["S", "2a", 0.6196, 0, 0.2848], ["S", "2a", 0.8798, 0, 0.2128]], "relaxed_in": "r²SCAN+rVV10", "starting_structure": "a calculated one from the Open Quantum Materials Database"}, "values": {"static_permittivity": 13.9, "electronic_permittivity": 7.27, "ionic_permittivity": 6.67, "refractive_index": 2.7, "principal_refractive_indices": [2.38, 2.836, 2.845], "birefringence": 0.465, "reflectance_below_the_gap": 0.211, "electronic_polarisability_Å3_per_formula_unit": 23.2, "static_permittivity_tensor": [[8.67, 0, -4.78], [0, 18.0, 0], [-4.78, 0, 15.2]], "electronic_permittivity_tensor": [[6.19, 0, -0.99], [0, 8.1, 0], [-0.99, 0, 7.51]], "born_charges_e": [{"site": "Sn1", "mean": 3.86, "tensor": [[2.53, 0, -1.38], [0, 4.92, 0], [-1.35, 0, 4.12]]}, {"site": "Sn2", "mean": 3.92, "tensor": [[2.44, 0, -1.2], [0, 4.94, 0], [-1.22, 0, 4.37]]}, {"site": "Se", "mean": -1.77, "tensor": [[-1.03, 0, 0.58], [0, -2.37, 0], [0.62, 0, -1.91]]}, {"site": "S1", "mean": -1.99, "tensor": [[-1.39, 0, 0.66], [0, -2.52, 0], [0.63, 0, -2.08]]}, {"site": "S2", "mean": -2.03, "tensor": [[-1.31, 0, 0.77], [0, -2.52, 0], [0.71, 0, -2.27]]}, {"site": "S3", "mean": -1.97, "tensor": [[-1.23, 0, 0.57], [0, -2.45, 0], [0.6, 0, -2.24]]}], "infrared_active_frequencies_cm-1": [71, 90, 148, 157, 158, 197, 201, 201, 213, 232, 259, 273, 294, 310, 331], "permittivity_that_each_adds": [0.0, 0.02, 0.64, 0.91, 0.0, 0.02, 2.55, 2.03, 0.05, 0.07, 0.2, 0.0, 0.03, 0.0, 0.15], "other_optical_frequencies_cm-1": [], "highest_polar_longitudinal_frequency_cm-1": 343}, "ground_state": {"method": "r²SCAN+rVV10", "program": "dft", "energy_above_hull_meV_per_atom": 7, "magnetic_order": "none"}, "notes_on_the_results": {"notes": ["Light that passes straight through the layers has indices of 2.836 and 2.845, which differ by 0.009.", "For a field straight across the layers the static permittivity is 6.15. Of the 6.67 that the ions add to the mean permittivity, 2.55 comes from the vibration at 201 cm⁻¹ (kinetic energy 73% S and 27% Sn), 2.03 from that at 201 cm⁻¹ (79% S and 21% Sn) and 0.91 from that at 157 cm⁻¹ (65% Se, 24% Sn and 11% S). The lowest vibration that adds 0.1 or more is at 148 cm⁻¹ (65% Se and 27% Sn), and adds 0.64. The polar vibrations' mean frequency, weighted by what each adds and taken over inverse squares, is 189 cm⁻¹.", "The lowest optical vibration's kinetic energy is 79% Sn, 11% S and 10% Se, and the highest one's 67% S and 32% Sn.", "The remaining notes are on the crystal's structure and ground state.", "The crystal's relaxation moved far from the starting structure."]}, "run_times": {"this_property": ["r²SCAN+rVV10 finite-difference Γ-point phonons with their ground state (6 atoms, 120 k-points): 46 s on 16 vCPUs (AMD EPYC).", "r²SCAN DFPT permittivity and Born charges with their ground state (6 atoms, 120 k-points, 847-point k-mesh for the density and further k-points of its own for the field's response): 47 s on 16 vCPUs (AMD EPYC).", "Together these used 25 vCPU-minutes."]}}